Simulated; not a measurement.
{"formula": "Hf2TiNiPd3As4", "space_group": "Pm", "property": "plasma frequency and Fermi velocity", "method": {"name": "r²SCAN", "program": "The DFT code and BoltzTraP2 26.3.1", "known_error": "In our tests on 28 metals, its plasma frequencies missed the measured ones by 13% in the median and were mostly too high, most of all in the magnets Fe and FeSn, at 1.7 and 2.6 times the measured."}, "notes": ["BoltzTraP2 interpolated the bands from 2263 irreducible k-points. The sums over the Fermi surface are at 300 K, without spin–orbit coupling. The plasma frequency is Drude's, unscreened. All electrons are taken to have one mean free path λ, which isn't calculated. Correlations that make electrons heavier are left out."], "caution": "Some of these results are doubtful; see the notes after them.", "structure": {"cell": {"a": 6.435, "b": 3.811, "c": 7.608, "beta": 91.93}, "sites": [["Hf", "1a", 0, 0, 0], ["Hf", "1b", 0.0799, 0.5, 0.3768], ["Ti", "1a", 0.5046, 0, 0.8792], ["Ni", "1b", 0.6936, 0.5, 0.1266], ["Pd", "1a", 0.397, 0, 0.2611], ["Pd", "1a", 0.8984, 0, 0.6204], ["Pd", "1b", 0.1763, 0.5, 0.7487], ["As", "1a", 0.3283, 0, 0.5767], ["As", "1a", 0.7876, 0, 0.3005], ["As", "1b", 0.3059, 0.5, 0.0611], ["As", "1b", 0.7625, 0.5, 0.8181]], "relaxed_in": "r²SCAN", "starting_structure": "a calculated one from the Open Quantum Materials Database"}, "values": {"plasma_frequency_eV": 0.91, "rms_fermi_velocity_1e5_m_per_s": 2.61, "resistivity_times_mean_free_path_1e-16_ohm_m2": 161, "lowest_plasma_frequency_eV": 0.69, "highest_plasma_frequency_eV": 1.11, "resistivity_times_mean_free_path_along_best_axis_1e-16_ohm_m2": 104, "resistivity_times_mean_free_path_along_worst_axis_1e-16_ohm_m2": 272}, "ground_state": {"method": "r²SCAN", "program": "dft", "energy_above_hull_meV_per_atom": 15, "magnetic_order": "none"}, "notes_on_the_results": {"notes": ["The plasma frequency is 1.11 eV along b, 0.89 at 9° from [101] and 0.69 along [10−1], with a root mean square of 0.91. On their own k-mesh, these sums have 0.079 states per eV and atom at the Fermi level.", "The resistivity times λ is 104 × 10⁻¹⁶ Ω m² along b, 185 at 8° from [101] and 272 at 2° from [10−1], with a harmonic mean of 161.", "In this method it has few carriers, whose number rests on a slight overlap of the bands, so these figures are only rough."]}, "run_times": {"this_property": ["r²SCAN single point with band energies, 8 runs (11 atoms, 240 k-points): from 21 s (bands at 110 k-points) to 1.8 min (bands at 1,132 k-points) on 16 vCPUs, summing to 6.6 min.", "BoltzTraP2, band interpolation and Boltzmann transport, 4 runs (11 atoms): from 2 s (4 bands, 110 irreducible k-points) to 22 s (5 bands, 2,263 irreducible k-points) on 4 vCPUs (AMD EPYC), summing to 30 s.", "Together these used 1.8 vCPU-hours."]}}